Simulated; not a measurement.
{"material": "amorphous SiO₂/largely crystalline HfO₂ with an oxide layer of 50% Lu and 50% Sr", "family": "dipole layers between amorphous silica and largely crystalline hafnia", "design": {"dopant": "Sr", "codopant": "Lu", "share": 50}, "added_cations_1e14_per_cm2": {"Lu": 3.63, "Sr": 3.63}, "method": "Learned potentials made this structure. NEP89 quenched the two films, and PET-MAD relaxed them, and then, with every mass set to 25 u, melted the middle of the stack at 5000 K, held it at 3200 K for 4.5 ps, cooled it to 1400 K in 9 ps and then to 100 K, and relaxed it. r²SCAN at 500 eV (PAW, Γ point, dipole correction) then relaxed it for up to 12 steps, towards 0.12 eV/Å. Atoms tagged 0 stayed where the potentials put them, and those tagged 2 moved as one body. The undoped stacks' and crystalline oxides' values were calculated beforehand in the DFT code, with the same PAW files. A threshold shift is the vacuum step of a blank, which is the same stack with a layer of HfO₂, less this stack's.", "check_against_measurements": "This method missed its check: for six elements, differences between mean shifts were 0.32 V off, where 0.25 was allowed and predicting no change gives 0.44. That supports a large change's direction, and not its size. The other quantities are unchecked. No measured shift was compared for Lu. Measured with Sr alone, in other stacks: the most negative of five caps of unknown dose (Kirsch et al., Applied Physics Letters, 2008), whose shifts were 0.25 to 0.6 V in size (Sivasubramani et al., VLSI Symposium 2007).", "limits": "There is no silicon channel, gate metal or fixed charge, and the layer was put at the interface by hand. The potentials have no explicit long-range electrostatics. PET-MAD's energies favour large dipoles more than r²SCAN's do, so it probably exaggerates differences between layers. The slab's free faces can set its gap. The melt's height is fixed by an assumed volume for each oxide, which the added thickness mostly repeats.", "note": "This is one small glass. Its step scatters from glass to glass by 0.6 to 1.2 V, depending on the layer, so only the mean of many is a prediction. A state's shares are as the DFT code divides it among the atoms, and another division would give other shares.", "zero_of_the_shifts": "The blank only adds HfO₂ to HfO₂, which should shift nothing, yet its vacuum step lies 0.26 ± 0.05 V from that of the stack with no layer, for an unknown cause. So the zero of these shifts is unsure by about that much, and those from the blank were mostly more negative than the measured ones.", "threshold_shift_of_all_cells_V": {"mean": -0.801, "standard_error": 0.08, "cells": 128, "mean_from_the_stack_with_no_layer": -0.537}, "r2SCAN": {"vacuum_step_hafnia_less_silica_eV": -1.525, "slab_gap_eV": 3.366, "highest_filled_state_shares": {"Si": 0.04, "O": 0.93, "Hf": 0.0, "Lu": 0.01, "Sr": 0.02}, "lowest_empty_state_shares": {"Si": 0.0, "O": 0.4, "Hf": 0.6, "Lu": 0.0, "Sr": 0.0}, "threshold_shift_V": 0.904, "largest_force_left_eV_per_angstrom": 0.053, "dopants": {"Lu": {"effective_coordination_number": 5.23, "oxygen_bond_angstrom": 2.202, "share_of_its_oxygens_on_Si": 0.59, "share_of_its_oxygens_on_Hf": 0.55}, "Sr": {"effective_coordination_number": 5.25, "oxygen_bond_angstrom": 2.543, "share_of_its_oxygens_on_Si": 0.61, "share_of_its_oxygens_on_Hf": 0.52}}, "Si_O_Si_bridges": 39, "oxygens_on_one_Si": 18, "O_O_bonds": 0}, "structure_from_the_learned_potentials": {"cell_angstrom": [10.5, 10.5, 29.0], "elements": "Si O O Si Si O O O O Si O O O Si O Si O Si O O O O Si O Si Si Si Si O O Si O O O Si Si Si Si O O O O Si O O O Si O O O O O O O O Si O O O O O O O O O Si O Si O Si O Si O O O Hf O O Hf O Hf Hf Hf O O Hf Hf O Hf O O O Hf O Hf O O O O O Hf Hf O O Hf O Hf O O O O O O Hf Hf O O Hf O O O O O Hf O Hf O O O Hf O Hf O O O Hf Hf O O Hf O O O O O O Lu Lu O O Sr O O O O O Sr Lu Sr Lu Sr O", "tags": "011110101110101011011100011100110011010010000101001111111101111000100001212211212121211222211211112122212211112111122122121122222212211212112121111111111111111111", "positions_angstrom": [[6.169, 8.598, 8.404], [0.852, 10.278, 11.573], [9.918, 3.221, 9.469], [9.922, 9.998, 10.887], [4.658, 4.527, 14.153], [3.147, 6.063, 6.645], [2.987, 4.912, 10.484], [7.966, 6.501, 5.902], [5.375, 8.218, 9.784], [7.43, 10.262, 12.71], [0.507, 4.086, 14.226], [3.481, 0.656, 8.065], [7.339, 5.904, 18.061], [1.668, 5.991, 7.335], [7.012, 1.303, 12.743], [1.436, 3.488, 6.036], [7.619, 9.85, 14.31], [8.756, 9.337, 15.371], [7.749, 8.847, 8.596], [3.562, 5.2, 13.167], [5.02, 0.924, 10.076], [2.477, 7.114, 11.479], [9.06, 3.06, 6.382], [9.16, 4.525, 7.026], [2.323, 1.757, 8.252], [9.834, 4.149, 10.799], [0.775, 4.774, 15.636], [1.866, 6.021, 10.35], [2.502, 4.258, 5.023], [5.231, 5.897, 5.245], [8.676, 7.775, 9.387], [8.323, 4.547, 11.052], [0.892, 1.212, 8.774], [1.892, 6.64, 8.815], [6.211, 7.848, 11.146], [9.884, 3.097, 13.592], [6.396, 6.218, 6.389], [3.229, 1.932, 13.352], [6.425, 4.864, 7.326], [9.197, 1.808, 7.415], [6.393, 9.204, 12.03], [5.918, 7.503, 7.245], [6.14, 3.351, 6.749], [2.119, 2.193, 6.7], [5.834, 2.175, 7.819], [2.955, 2.768, 9.323], [3.899, 4.96, 5.672], [3.3, 0.364, 13.052], [10.445, 3.09, 5.441], [4.702, 3.563, 6.0], [9.783, 5.111, 16.315], [2.957, 2.706, 11.971], [0.382, 5.431, 10.675], [10.275, 3.138, 12.012], [5.154, 6.945, 11.977], [3.627, 3.437, 10.649], [5.182, 3.61, 10.862], [9.237, 0.638, 9.921], [7.493, 2.953, 5.867], [4.683, 5.262, 15.612], [7.644, 7.26, 10.606], [9.916, 8.565, 10.077], [6.129, 4.58, 13.571], [9.209, 6.753, 8.233], [0.376, 6.528, 6.414], [5.028, 0.92, 8.483], [8.893, 9.888, 12.134], [9.854, 1.72, 8.897], [5.696, 10.062, 7.983], [9.309, 6.097, 6.785], [1.32, 4.409, 7.396], [3.645, 6.746, 12.628], [7.299, 10.101, 22.159], [8.967, 8.76, 20.315], [2.046, 2.366, 23.925], [5.55, 3.737, 22.45], [5.722, 3.345, 20.144], [3.625, 6.225, 17.999], [3.801, 6.321, 23.552], [2.105, 6.202, 20.1], [2.049, 3.736, 22.452], [3.541, 7.143, 15.95], [9.048, 8.987, 22.452], [5.429, 6.148, 19.923], [5.552, 5.176, 23.976], [8.602, 9.927, 18.672], [0.305, 7.388, 19.885], [7.298, 7.575, 21.968], [0.301, 6.322, 23.552], [0.296, 7.574, 21.968], [9.049, 7.617, 23.925], [9.043, 6.25, 19.95], [1.891, 9.82, 18.276], [5.551, 10.426, 23.975], [2.098, 4.73, 18.631], [8.444, 10.355, 16.63], [9.015, 3.584, 20.285], [4.945, 1.052, 16.618], [2.046, 7.616, 23.927], [2.109, 1.889, 14.547], [2.048, 8.986, 22.454], [7.301, 6.322, 23.552], [3.794, 7.574, 21.969], [10.352, 9.369, 14.995], [0.299, 1.073, 23.55], [0.299, 10.1, 22.162], [0.357, 2.285, 19.912], [2.167, 8.42, 16.754], [3.895, 9.478, 18.637], [9.204, 1.107, 19.54], [0.295, 2.324, 21.966], [0.444, 6.193, 18.224], [2.141, 0.868, 17.069], [7.421, 2.315, 19.742], [7.148, 7.265, 19.819], [9.049, 10.425, 23.976], [3.793, 2.324, 21.966], [3.223, 2.262, 16.349], [0.301, 4.851, 22.163], [2.05, 10.425, 23.976], [1.592, 0.803, 19.626], [5.546, 2.367, 23.921], [2.048, 3.501, 20.289], [3.822, 7.477, 19.839], [2.052, 5.174, 23.977], [3.8, 1.073, 23.55], [9.046, 2.367, 23.921], [3.8, 4.85, 22.162], [5.547, 7.617, 23.924], [9.05, 3.738, 22.45], [5.073, 8.33, 16.339], [7.3, 1.074, 23.549], [3.798, 10.1, 22.162], [5.534, 8.596, 20.4], [3.733, 3.378, 18.052], [5.549, 8.988, 22.451], [5.515, 9.824, 17.548], [7.295, 2.326, 21.965], [7.569, 3.362, 18.017], [9.102, 4.852, 18.451], [9.05, 5.176, 23.976], [6.698, 0.6, 18.902], [7.3, 4.853, 22.16], [1.523, 6.219, 15.441], [4.302, 2.876, 14.321], [1.983, 8.7, 20.17], [0.948, 0.188, 13.72], [0.194, 7.523, 16.439], [7.115, 8.612, 18.296], [1.891, 3.962, 16.498], [3.935, 1.575, 19.784], [10.478, 8.908, 18.255], [9.916, 1.564, 14.109], [0.298, 3.604, 18.425], [3.492, 7.639, 13.955], [8.411, 3.64, 13.968], [7.428, 1.775, 15.252], [6.892, 3.382, 11.975], [7.554, 5.708, 15.259], [5.515, 4.702, 18.393], [3.372, 9.959, 10.834], [8.601, 7.784, 15.758]]}, "structure_after_r2SCAN": {"cell_angstrom": [10.5, 10.5, 29.0], "elements": "Si O O Si Si O O O O Si O O O Si O Si O Si O O O O Si O Si Si Si Si O O Si O O O Si Si Si Si O O O O Si O O O Si O O O O O O O O Si O O O O O O O O O Si O Si O Si O Si O O O Hf O O Hf O Hf Hf Hf O O Hf Hf O Hf O O O Hf O Hf O O O O O Hf Hf O O Hf O Hf O O O O O O Hf Hf O O Hf O O O O O Hf O Hf O O O Hf O Hf O O O Hf Hf O O Hf O O O O O O Lu Lu O O Sr O O O O O Sr Lu Sr Lu Sr O", "tags": "011110101110101011011100011100110011010010000101001111111101111000100001212211212121211222211211112122212211112111122122121122222212211212112121111111111111111111", "positions_angstrom": [[6.169, 8.598, 8.404], [0.832, 10.25, 11.547], [9.901, 3.234, 9.417], [9.902, 9.98, 10.86], [4.681, 4.47, 14.067], [3.147, 6.063, 6.645], [3.135, 4.954, 10.414], [7.966, 6.501, 5.902], [5.36, 8.195, 9.762], [7.386, 10.229, 12.648], [0.474, 4.021, 14.045], [3.481, 0.656, 8.065], [7.292, 5.808, 17.858], [1.668, 5.991, 7.335], [6.974, 1.266, 12.677], [1.436, 3.488, 6.036], [7.583, 9.825, 14.244], [8.751, 9.296, 15.254], [7.749, 8.847, 8.596], [3.548, 5.159, 13.136], [4.999, 0.92, 10.073], [2.482, 7.091, 11.452], [9.06, 3.06, 6.382], [9.16, 4.525, 7.026], [2.323, 1.757, 8.252], [9.864, 4.114, 10.775], [0.762, 4.703, 15.45], [1.926, 5.978, 10.325], [2.502, 4.258, 5.023], [5.231, 5.897, 5.245], [8.673, 7.77, 9.378], [8.388, 4.618, 11.046], [0.892, 1.212, 8.774], [1.892, 6.64, 8.815], [6.197, 7.808, 11.116], [9.845, 2.981, 13.511], [6.396, 6.218, 6.389], [3.28, 1.904, 13.215], [6.425, 4.864, 7.326], [9.197, 1.808, 7.415], [6.335, 9.164, 12.002], [5.918, 7.503, 7.245], [6.14, 3.351, 6.749], [2.119, 2.193, 6.7], [5.834, 2.175, 7.819], [2.975, 2.818, 9.25], [3.899, 4.96, 5.672], [3.344, 0.332, 12.955], [10.445, 3.09, 5.441], [4.702, 3.563, 6.0], [9.773, 5.058, 16.129], [3.01, 2.707, 11.859], [0.491, 5.318, 10.702], [10.181, 2.973, 11.917], [5.164, 6.866, 11.922], [3.711, 3.445, 10.561], [5.268, 3.583, 10.763], [9.228, 0.638, 9.91], [7.493, 2.953, 5.867], [4.712, 5.146, 15.559], [7.645, 7.254, 10.592], [9.926, 8.557, 10.042], [6.128, 4.594, 13.448], [9.209, 6.753, 8.233], [0.376, 6.528, 6.414], [5.028, 0.92, 8.483], [8.838, 9.836, 12.067], [9.854, 1.72, 8.897], [5.696, 10.062, 7.983], [9.309, 6.097, 6.785], [1.32, 4.409, 7.396], [3.658, 6.695, 12.569], [7.236, 9.969, 21.962], [8.912, 8.635, 20.133], [1.982, 2.234, 23.727], [5.486, 3.605, 22.252], [5.664, 3.252, 19.946], [3.561, 6.12, 17.842], [3.738, 6.189, 23.355], [2.052, 6.091, 19.938], [1.985, 3.604, 22.254], [3.514, 7.048, 15.833], [8.985, 8.855, 22.254], [5.38, 6.048, 19.716], [5.488, 5.044, 23.778], [8.564, 9.83, 18.517], [0.256, 7.286, 19.692], [7.234, 7.443, 21.77], [0.238, 6.19, 23.355], [0.233, 7.442, 21.77], [8.985, 7.485, 23.728], [8.995, 6.143, 19.743], [1.837, 9.73, 18.081], [5.487, 10.294, 23.777], [2.034, 4.628, 18.461], [8.483, 10.318, 16.516], [8.949, 3.493, 20.084], [4.934, 0.975, 16.468], [1.982, 7.484, 23.73], [2.13, 1.909, 14.38], [1.985, 8.854, 22.256], [7.237, 6.19, 23.354], [3.73, 7.442, 21.771], [10.344, 9.291, 14.871], [0.236, 0.941, 23.352], [0.235, 9.968, 21.964], [0.285, 2.182, 19.714], [2.135, 8.312, 16.601], [3.831, 9.438, 18.474], [9.13, 1.01, 19.396], [0.232, 2.192, 21.768], [0.416, 6.086, 18.053], [2.108, 0.767, 16.847], [7.358, 2.228, 19.536], [7.102, 7.152, 19.612], [8.985, 10.293, 23.778], [3.729, 2.192, 21.769], [3.207, 2.18, 16.184], [0.237, 4.719, 21.965], [1.986, 10.293, 23.778], [1.519, 0.715, 19.407], [5.483, 2.235, 23.723], [1.973, 3.386, 20.105], [3.765, 7.369, 19.653], [1.988, 5.042, 23.779], [3.736, 0.941, 23.353], [8.983, 2.235, 23.724], [3.736, 4.718, 21.964], [5.483, 7.485, 23.726], [8.986, 3.606, 22.252], [5.043, 8.215, 16.232], [7.236, 0.942, 23.351], [3.735, 9.968, 21.964], [5.474, 8.491, 20.194], [3.673, 3.279, 17.89], [5.485, 8.856, 22.254], [5.464, 9.734, 17.405], [7.231, 2.194, 21.767], [7.526, 3.248, 17.792], [9.059, 4.749, 18.254], [8.987, 5.044, 23.778], [6.644, 0.501, 18.737], [7.236, 4.721, 21.962], [1.516, 6.139, 15.254], [4.368, 2.815, 14.199], [1.931, 8.597, 19.977], [0.997, 0.142, 13.674], [0.16, 7.426, 16.264], [7.077, 8.523, 18.12], [1.853, 3.886, 16.334], [3.877, 1.475, 19.587], [10.431, 8.808, 18.085], [9.926, 1.472, 14.074], [0.234, 3.491, 18.223], [3.518, 7.613, 13.875], [8.374, 3.526, 13.893], [7.361, 1.726, 15.239], [6.966, 3.354, 11.914], [7.539, 5.673, 15.124], [5.449, 4.614, 18.169], [3.362, 9.902, 10.754], [8.572, 7.745, 15.639]]}, "run_times": ["melt and quench of 2 cells with the learned potential PET-MAD, 64 runs (162 atoms): 1,963 to 6,374 s each on 4 vCPUs (AMD EPYC, Intel Xeon).", "r²SCAN relaxation, 128 runs (162 atoms): 132 to 959 s each on 16 vCPUs (AMD EPYC, Intel Xeon).", "HSE06 single point, 4 runs (162 atoms): 443 to 1,154 s each on 16 vCPUs (AMD EPYC, Intel Xeon)."]}